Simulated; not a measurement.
{"formula": "ZrS3", "space_group": "P2_1/m", "property": "Seebeck coefficient against doping and temperature", "of": {"carriers": "electrons"}, "method": {"name": "Boltzmann equation at a constant relaxation time, on HSE06's bands with spin–orbit coupling, as our own script fitted them to its levels and r²SCAN's", "program": "The DFT code and BoltzTraP2 26.3.1", "known_error": "In our only tests with gaps over 1 eV in r²SCAN, on three oxides and TiCoSb, whose gaps reach 2.2 eV, it fell short of all 14 measured coefficients, typically by a third."}, "notes": ["BoltzTraP2 interpolated the bands from 397 k-points that symmetry leaves distinct, and misses further points near the edges by about 1 meV.", "Each mass is that of one parabolic band with as many electrons and the same conductivity or Seebeck coefficient.", "While one sign of carrier conducts, the coefficient depends on how the relaxation time changes with energy, and not on its length. The second set of values has scattering in proportion to the density of states, which in doped crystals missed measurements by more, nearly always falling short, and sometimes had the wrong sign.", "The highest power factor is sought among the dopings of 10¹⁷ to 10²¹ per cm³ that give the coefficient the carriers' own sign, and leave the Fermi level within 0.5 eV of the gap.", "Doping only moves the Fermi level in the static crystal's bands, which is crude at 10²¹ per cm³. Phonon drag and polarons are left out, and whether the crystal can be so doped or so heated isn't calculated.", "The remaining notes are on the crystal's structure and ground state.", "The gap in r²SCAN+rVV10 is typically 20 to 30% too narrow, by our tests."], "caution": "Some of these results are doubtful; see the notes after them.", "structure": {"cell": {"a": 5.147, "b": 3.637, "c": 9.014, "beta": 97.38}, "sites": [["Zr", "2e", 0.2153, 0.25, 0.3453], ["S", "2e", 0.0274, 0.25, 0.8284], ["S", "2e", 0.626, 0.25, 0.8316], ["S", "2e", 0.7375, 0.25, 0.4456]], "relaxed_in": "r²SCAN+rVV10", "starting_structure": "a calculated one from the Materials Project"}, "values": {"net_doping_per_cm3": [1e+18, 1e+19, 1e+20, 1e+21], "seebeck_coefficient_microvolt_per_K": {"300 K": [-526, -329, -143, -24], "600 K": [-598, -400, -205, -55], "900 K": [-642, -444, -248, -90]}, "seebeck_coefficient_with_scattering_by_density_of_states_microvolt_per_K": {"300 K": [-484, -290, -123, 0], "600 K": [-573, -375, -185, -10], "900 K": [-612, -414, -218, -30]}, "seebeck_coefficient_by_axis_microvolt_per_K": {"best conducting": {"300 K": [-529, -332, -145, -28], "600 K": [-602, -404, -209, -59], "900 K": [-646, -448, -252, -91]}, "second": {"300 K": [-522, -325, -139, -8], "600 K": [-591, -393, -197, -30], "900 K": [-630, -432, -236, -84]}, "third": {"300 K": [-474, -276, -81, -41], "600 K": [-534, -335, -140, -90], "900 K": [-586, -388, -197, -137]}}, "conductivity_over_relaxation_time_1e18_per_ohm_m_s": {"300 K": [0.036, 0.36, 3.6, 29], "600 K": [0.035, 0.35, 3.4, 28], "900 K": [0.033, 0.33, 3.2, 27]}, "conductivity_over_relaxation_time_by_axis_1e18_per_ohm_m_s": {"best conducting": {"300 K": [0.081, 0.81, 8.1, 71], "600 K": [0.079, 0.79, 7.9, 70], "900 K": [0.077, 0.77, 7.6, 67]}, "second": {"300 K": [0.025, 0.25, 2.4, 15], "600 K": [0.023, 0.23, 2.2, 14], "900 K": [0.021, 0.21, 2.0, 14]}, "third": {"300 K": [0.0032, 0.031, 0.22, 0.48], "600 K": [0.0019, 0.019, 0.15, 0.58], "900 K": [0.0014, 0.013, 0.12, 0.68]}}, "fermi_level_above_the_conduction_band_bottom_eV": {"300 K": [-0.09, -0.03, 0.05, 0.32], "600 K": [-0.24, -0.12, 0.02, 0.31], "900 K": [-0.4, -0.22, -0.03, 0.29]}, "conductivity_mass_in_electron_masses": {"300 K": [0.78, 0.78, 0.79, 0.97], "600 K": [0.81, 0.82, 0.83, 1.0], "900 K": [0.86, 0.86, 0.87, 1.0]}, "seebeck_mass_in_electron_masses": {"300 K": [1.3, 1.3, 1.2, 0.81], "600 K": [1.1, 1.1, 1.1, 0.92], "900 K": [1.1, 1.1, 1.0, 1.1]}, "highest_power_factor_over_relaxation_time_1e10_W_per_m_K2_s": {"300 K": 7.3, "600 K": 15, "900 K": 24}, "doping_at_that_power_factor_per_cm3": {"300 K": 9e+19, "600 K": 2e+20, "900 K": 3e+20}, "seebeck_coefficient_at_that_power_factor_microvolt_per_K": {"300 K": -154, "600 K": -165, "900 K": -158}, "gap_of_these_bands_eV": 1.97}, "ground_state": {"method": "r²SCAN+rVV10", "program": "dft", "energy_above_hull_meV_per_atom": 0, "magnetic_order": "none"}, "notes_on_the_results": {"notes": ["The bands are r²SCAN's, corrected by a fit to HSE06's own levels at 63 k-points. Near the edges the fit misses a point that is left out of it by about 8 meV, on average.", "The bands have a gap of 1.97 eV, against a gap of 1.45 eV in r²SCAN with spin–orbit coupling.", "Within 0.3 eV of their bottom, the conduction bands have minima at the zone-boundary point k = (0, 0, 0.5) (one valley). Here k is in the reciprocal axes of the conventional cell. Near the valence band's top the fit misses one of HSE06's own levels by 32 meV. Valleys with a barrier of under 15 meV between them count as one.", "The values without an axis are for grains of all orientations side by side. In so low a symmetry the axes are the conductivity's principal ones, which are found anew at each doping and temperature. It can conduct under 5% as well along the third as it does at best, so the coefficient there is of little use."]}, "run_times": {"this_property": ["r²SCAN single point, 2 runs (8 atoms): 2 s (60 k-points) and 5 s (210 k-points) on 4 vCPUs (AMD EPYC).", "r²SCAN single point with band energies, 3 runs (8 atoms, 60 k-points): from 3 s (bands at 10 k-points) to 6 s (bands at 125 k-points) on 4 vCPUs (AMD EPYC), summing to 13 s.", "r²SCAN+SOC single point with band energies, 5 runs (8 atoms, 60 k-points): from 18 s (bands at 18 k-points) to 1.8 min (bands at 156 k-points) on 16 vCPUs, summing to 4.1 min.", "Gaussian-process model of a hybrid's correction to the bands, 3 runs: 3 to 4 s each on 4 vCPUs (AMD EPYC), summing to 10 s.", "HSE06+SOC single point with band energies, 2 runs (8 atoms, 40 k-points, light settings): 6.4 min (bands at 20 k-points) and 10 min (bands at 25 k-points) on 16 vCPUs.", "BoltzTraP2, band interpolation and Boltzmann transport (8 atoms, 11 bands, 397 irreducible k-points): 8 s on 4 vCPUs (AMD EPYC).", "BoltzTraP2, band interpolation and search for valleys (8 atoms, 11 bands, 397 irreducible k-points): 6 s on 4 vCPUs (AMD EPYC).", "Together these used 5.6 vCPU-hours."]}}